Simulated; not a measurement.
{"material": "amorphous Sn₅₂Ga₂₇In₁₁Zn₁₀ oxide", "nominal_atomic_percent": {"Ga": 9.96, "In": 4.06, "O": 63.1, "Sn": 19.19, "Zn": 3.69}, "how_its_cells_were_made": "The learned potential PET-MAD-S 1.6 cooled 6 melts of about 99 atoms (starting temperature 3100 to 3800 K) at 69 to 84 K/ps, with its pressure corrected to DFT's, to 45% of their starting temperature, and then to 300 K in a few ps. VASP, in r²SCAN+rVV10 without spin, then relaxed each glass's atoms and volume at 0 K. Springs kept the hot anions from pairing. So fast a quench leaves more disorder than a real glass has, and the composition may really crystallise or unmix.", "cell": "Number 6 of 6. One cell's values scatter about the glass's.", "atoms_in_the_cell": {"Ga": 10, "In": 4, "O": 63, "Sn": 19, "Zn": 4}, "structure": {"method": "A learned potential's quench, last relaxed in r²SCAN+rVV10 by our DFT code.", "cubic_cell_side_angstrom": 10.685, "positions_angstrom": {"Ga": [[1.02, 4.6, 2.13], [4.78, 1.07, 6.29], [10.45, 9.6, 8.1], [1.47, 1.93, 1.36], [2.99, 3.04, 4.42], [5.22, 3.2, 8.53], [2.37, 9.76, 10.52], [2.9, 4.53, 7.23], [8.67, 6.5, 9.07], [1.83, 0.08, 5.76]], "In": [[7.55, 3.31, 0.94], [3.07, 7.41, 2.37], [7.51, 3.59, 6.55], [5.4, 0.3, 0.27]], "O": [[3.29, 0.3, 7.02], [9.21, 9.47, 6.67], [9.29, 3.85, 5.52], [9.79, 1.18, 5.04], [5.23, 9.91, 2.0], [8.74, 2.97, 2.7], [7.63, 5.15, 1.95], [3.17, 6.31, 4.09], [5.54, 6.63, 5.96], [3.35, 2.89, 8.26], [5.98, 2.08, 1.74], [4.33, 1.48, 4.46], [5.76, 4.41, 0.31], [1.8, 3.23, 3.0], [8.32, 1.62, 7.3], [7.29, 1.0, 4.17], [1.13, 7.82, 3.3], [8.19, 6.59, 4.33], [0.38, 3.4, 0.83], [7.58, 8.0, 1.35], [1.15, 4.35, 6.52], [4.16, 9.17, 4.51], [9.47, 10.44, 9.45], [0.42, 2.61, 8.42], [10.31, 5.48, 2.86], [3.78, 10.65, 9.69], [5.7, 6.82, 3.02], [1.5, 9.7, 8.82], [8.68, 2.83, 9.97], [9.33, 9.71, 3.42], [6.53, 4.52, 8.1], [4.81, 8.28, 7.73], [1.94, 10.55, 3.93], [6.72, 4.19, 4.6], [1.49, 0.91, 10.48], [7.32, 8.88, 5.01], [6.13, 10.49, 6.53], [1.77, 8.92, 6.23], [9.48, 5.7, 10.58], [2.95, 3.89, 0.25], [7.0, 10.1, 9.9], [9.42, 4.97, 8.1], [2.46, 9.4, 1.63], [0.22, 0.81, 2.16], [3.84, 4.21, 5.66], [3.34, 1.49, 1.73], [10.35, 8.7, 0.96], [6.86, 6.74, 9.78], [6.08, 1.94, 9.63], [0.59, 0.56, 7.14], [8.23, 0.63, 1.22], [1.29, 5.2, 9.16], [5.7, 2.49, 6.84], [1.66, 6.12, 1.22], [2.73, 7.8, 9.77], [10.54, 6.82, 5.75], [4.45, 3.87, 3.21], [7.7, 7.07, 7.46], [2.35, 6.56, 7.06], [4.12, 5.36, 8.6], [1.85, 2.05, 5.53], [4.3, 6.65, 0.82], [10.18, 7.65, 8.45]], "Sn": [[5.48, 8.69, 5.82], [2.89, 5.82, 10.27], [6.28, 6.34, 1.05], [7.96, 1.11, 9.21], [4.41, 3.26, 1.33], [0.4, 6.0, 7.47], [8.64, 4.75, 3.7], [8.57, 9.53, 0.46], [10.37, 3.99, 9.73], [0.55, 9.56, 2.7], [8.77, 7.65, 5.88], [9.07, 1.05, 3.05], [3.79, 10.63, 3.1], [8.09, 0.19, 5.79], [2.12, 1.24, 8.6], [5.81, 6.41, 8.05], [4.98, 5.47, 4.4], [2.79, 8.4, 7.87], [0.06, 2.56, 6.33]], "Zn": [[1.74, 7.3, 5.06], [6.06, 2.44, 3.75], [7.34, 8.06, 3.23], [10.3, 6.78, 1.33]]}}, "density": {"method": "The volume that VASP's r²SCAN+rVV10 gave after the learned potential's quench.", "known_error": "It was 4% from the measured density (root mean square) in 45 oxide glasses and dense films.", "g_per_cm3": 6.37}, "thermal_conductivity": {"method": "Calculated by the harmonic theory of Allen and Feldman, in r²SCAN+rVV10 without spin, by our plane-wave PAW DFT code. That relaxed the cell's atoms again at its volume, to 0.003 eV/Å, and found its force constants by perturbation theory, at 500 eV and Γ. They were interpolated to 4×4×4 wavevectors, with the long-ranged forces of the Born charges. A mode's diffusivity sums its couplings to the others by the heat flux, and we gave that sum's delta function a Gaussian's standard deviation of 1.1 meV, which is four spacings of the lower half of the modes. The modes have Bose–Einstein statistics, and the structure is frozen at every temperature. Anharmonicity, the long free paths of sound waves, any electrons' heat and a film's interfaces are left out.", "known_error": "It usually reads low, and it failed its check on films. For about 55 bulk oxide glasses at room temperature, it gave a median 0.8 of the measured value, and 0.65 to 1.1 for eight in ten. About a quarter of those were measured as diffusivities, which we multiplied by our own heat capacities. For 19 oxide and nitride films the median was 0.8 too, but that range was 0.5 to 1.6, and it predicted the changes between one laboratory's films no better than assuming none. In–Zn and In–Ga–Zn oxides read 0.45 to 0.75, and no oxide of Hf or Zr could be checked. Other temperatures are nearly unchecked, and the cold values can be much lower still, as Si₃N₄'s was at 100 K.", "cautions": ["Some of these results are doubtful; see the notes after them."], "at_300_k_w_per_m_k": 0.843, "along_x_y_and_z_at_300_k_w_per_m_k": [0.822, 0.852, 0.854], "by_temperature_w_per_m_k": {"100 K": 0.447, "150 K": 0.602, "200 K": 0.711, "250 K": 0.788, "300 K": 0.843, "400 K": 0.911, "500 K": 0.949, "600 K": 0.971}, "notes_on_the_results": {"cautions": ["In this cell, the Bragg reflections are near or over our limit for a glass, so there may be some crystalline order."]}}, "dielectric_response": {"method": "Perturbation theory in r²SCAN+rVV10 by our DFT code, on a shifted 2×2×2 mesh, with the ions' part from the harmonic modes at Γ. One soft mode can dominate that part in a cell.", "known_error": "These weren't themselves checked against measurements. In 356 oxide cells both constants were a median 2% above those of a method in VASP, whose static constant erred by about 25% against measured oxides. That one was 1.6 to 1.8 times too high for five of nine films with much La or Zr, and only 0.4 to 0.6 of the four highest measured constants, those of Nb₂O₅, SrTa₂O₆, LaLuO₃ and a bismuth borate.", "electronic_dielectric_constant": 4.23, "static_dielectric_constant": 14.6, "mean_born_charges_e": {"Ga": 3.12, "In": 3.27, "O": -2.07, "Sn": 4.07, "Zn": 2.27}}, "run_times": ["r²SCAN+rVV10 relaxation, perturbation theory with a field and Allen–Feldman sums in our DFT code (100 atoms): 689 s on 16 vCPUs (AMD EPYC)."]}